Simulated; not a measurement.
{"formula": "AgSbBr6", "space_group": "P4_2/m", "property": "Mössbauer parameters", "of": {"nucleus": "121Sb"}, "method": {"name": "r²SCAN+rVV10", "program": "dft", "known_error": "In our tests its isomer shifts missed 16 measured ones by 0.5 mm/s on average, and its quadrupole couplings missed 83 measured ones of various elements, three of them Sb's, by 10% in the median."}, "notes": ["The parameters are for atoms at rest. Velocities are for the γ ray of 37.13 keV. The coupling is eQVzz, for the ground level's tabulated quadrupole moment Q of −543 mb (Stone, IAEA, INDC(NDS)-0833, 2021).", "The isomer shift is against InSb, from the density at the nucleus by a straight line that is fitted to the measured shifts of 16 sites. In our tests that line put InSb itself at +0.47 mm/s, and not at zero. How well it ranks similar crystals hasn't been tested.", "Spin–orbit coupling is left out, which can move the gradients at and beside Sb. In our tests it moved some heavy elements' by next to nothing, and Bi's in Bi₂Se₃ by over half.", "The remaining notes are on the crystal's structure and ground state.", "r²SCAN+rVV10 puts Cu's and Ag's filled d levels too high, so such a compound's gap is typically 1 to 2 eV too narrow, and can close."], "values": {"sites": {"Sb": {"isomer_shift_mm_per_s": 2.29, "quadrupole_coupling_mm_per_s": 1.58, "Vzz_1e21_V_per_m2": -3.61, "asymmetry": 0.04, "Vzz_axis": "at right angles to c (towards a neighbouring Br)"}}}, "structure": {"cell": {"a": 6.428, "c": 11.467}, "sites": [["Ag", "2e", 0, 0, 0.25], ["Sb", "2c", 0, 0.5, 0], ["Br", "4j", 0.2485, 0.1893, 0], ["Br", "8k", 0.2269, 0.6732, 0.1608]], "relaxed_in": "r²SCAN+rVV10", "starting_structure": "a guess, made by putting other elements into another crystal's structure, and relaxing or resizing it with learned potentials"}, "ground_state": {"method": "r²SCAN+rVV10", "program": "dft", "energy_above_hull_meV_per_atom": 0, "magnetic_order": "none"}, "notes_on_the_results": {"notes": ["By Löwdin's projections, Sb's valence shell holds 1.43 s and 2.36 p electrons, of which the p orbital along the axis of Vzz holds 0.79 electrons, and the two across it 0.79 each on average. These counts move charge from anions to cations, so they compare only between sites with like neighbours, and to about 0.03 electron. In our tests an imbalance of under 0.2 electron followed the gradient poorly. In a few test crystals an s electron was worth about −19 mm/s of shift, and a p electron +1."]}, "run_times": {"this_property": ["r²SCAN+rVV10 single point with electric field gradients (16 atoms, 96 k-points): 8 s on 16 vCPUs (AMD EPYC).", "r²SCAN+rVV10 single point (16 atoms, 96 k-points): 6 s on 16 vCPUs (AMD EPYC).", "Together these used 3.7 vCPU-minutes."]}}